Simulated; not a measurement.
{"formula": "YCu6O8", "space_group": "Fm-3m", "property": "optical response and colour of a metal", "method": {"name": "r²SCAN", "program": "dft", "known_error": "In our tests on 21 metals, its reflectance near 633 nm missed the measured one by 4 percentage points in the median, but by 19 to 28 in copper, TiN and AuAl₂, and in an earlier test by 38 in VN."}, "notes": ["The spectrum is that of independent particles, without local fields or spin–orbit coupling. The free electrons' damping isn't calculated, but taken as 0.1 eV. The transitions between bands are smeared by 0.1 eV, and their lifetimes, which would smooth peaks and dips, are left out.", "A reflectance is a flat surface's at normal incidence, and the colour is that of its mirror reflection in daylight. They and ε are means over polarisations. The film is free-standing and has that mean ε, and the sunlight is AM1.5G. The sphere is far smaller than the wavelength, and a value for a range is a mean over photon energy. The dip is the lowest clear local minimum from 390 to 750 nm, and its place is only rough.", "The remaining notes are on the crystal's structure and ground state.", "Without a U, r²SCAN can turn an insulating oxide or halide with moments into a metal.", "r²SCAN can give a metal moments that are too large, or that the real one lacks, and can choose the wrong order."], "caution": "Some of these results are doubtful; see the notes after them.", "values": {"unscreened_plasma_energy_of_free_electrons_eV": null, "lowest_plasmon_eV": null, "interband_onset_eV": null, "reflectance_percent": {"450 nm": 19, "550 nm": 18, "633 nm": 24, "650 nm": 25}, "permittivity_at_633_nm": {"ε1": 2.5, "ε2": 5.1}, "dip_in_reflectance": {"wavelength_nm": 460, "reflectance_percent": 18}, "interband_ε2": {"0.5 eV": 12, "0.75 eV": 7.5, "1 eV": 8.7, "1.25 eV": 7.7, "1.5 eV": 5.9, "2 eV": 4.7, "3 eV": 4.4, "5 eV": 2.7}, "colour_CIELAB": {"L*": 52, "a*": 5, "b*": 2, "C*": 5}, "sunlight_absorbed_by_an_opaque_piece_percent": 74, "daylight_through_a_10_nm_film_percent": 67, "width_of_hyperbolic_range_eV": null, "absorption_of_a_small_sphere_in_water_um2_per_um3": {"400 to 700 nm": 16, "700 to 1350 nm": 10}, "mean_interband_ε2_from_800_to_2500_nm": 8.1}, "structure": {"cell": {"a": 9.224}, "sites": [["Y", "4a", 0, 0, 0], ["Cu", "24d", 0, 0.25, 0.25], ["O", "32f", 0.1444, 0.1444, 0.1444]], "relaxed_in": "r²SCAN", "starting_structure": "a calculated one, made by putting other elements into a structure from the Materials Project or the Crystallography Open Database and relaxing it with the learned potential PET-OMat"}, "ground_state": {"method": "r²SCAN", "program": "dft", "energy_above_hull_meV_per_atom": 57, "magnetic_order": "ferrimagnetic"}, "notes_on_the_results": {"notes": ["In this method it is a semimetal, whose few free carriers depend on how the Fermi level is smeared. Their plasma energy comes out about 0.9 eV, which is too rough to count as a value, and the plasmon gets none either.", "Up to 8 eV, the mean ε₂ of the transitions between bands has local peaks of 5.2 at 3.2 eV, 3.9 at 5.5 eV and 2.7 at 7.2 eV. It is already over 1 at 0.3 eV, the lowest energy that is looked at, so no onset is given.", "At 633 nm, by axis, ε is 2.0 + 7.1i at 55° from c, 2.7 + 4.0i at 41° from a and 2.7 + 4.0i at 36° from b. Depending on the polarisation, the reflectance runs from 20 to 32%, a contrast of 12 points.", "Between 0.5 and 5 eV, a small sphere of it in water absorbs with its most prominent peak at 3.60 eV, where its cross-section for each volume is 39 μm² per μm³ and ε is 1.0 + 3.6i for the polarisation that absorbs most. The sphere's plasmon needs ε₁ near −3.5 and a small ε₂.", "From 0.48 eV to 0.58 eV, ε₁ is negative for one polarisation and positive for another. But to count as hyperbolic it has to be larger in size than ε₂ in both, and no such range is 0.05 eV wide. Within that stretch it comes nearest at 0.52 eV, where ε is −0.36 + 14i at 40° from c and 9.2 + 7.8i at 55° from a.", "r²SCAN puts the filled d bands of Cu too high, so any transitions from them begin too low, in a true metal by some tenths of an eV. These are the figures of the magnetic order that is given, and can change much with that order. The plasma energy and colour can be far off if the moments are false. Its magnetic order, with its orbitals, has less symmetry than the structure, and so adds to any difference between polarisations. Domains, or warmth, would average that part out.", "The order of its spins splits polarisations that the structure makes alike, so its contrast between polarisations and any hyperbolic range may owe something to that order, and aren't given as values.", "The remaining notes are on the crystal's structure and ground state.", "In its magnetic order, a distortion strains the crystal by up to 0.5% and shifts atoms by up to 0.02 Å, which is averaged out in the structure that is given."]}, "run_times": {"this_property": ["r²SCAN single point with independent-particle optics (15 atoms, 8×8×8 k-mesh, 67 empty bands, spin-polarised): 88 min on 16 vCPUs (AMD EPYC)."]}}